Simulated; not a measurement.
{"formula": "ZnCr2O4", "space_group": "Fd-3m", "property": "the electronic and static permittivities, Born charges and optical vibrations at Γ", "method": {"name": "the dielectric response, starting from the crystal as relaxed in HSE06", "program": "our DFT code", "run_in": "HSE06", "as_run": ["Our DFT code calculated the response to a field and the vibrations at Γ by perturbation theory in HSE06, for the relaxed crystal, in its magnetic order and averaged over that order's domains. The force constants come from a coarser k-mesh than usual, on which soft polar vibrations come out too soft."], "by_quantity": ["birefringence: HSE06, of the electrons alone, at long wavelengths; in size", "refractive index: HSE06, of the electrons alone, at long wavelengths"], "in_general": "Perturbation theory gives the electronic permittivity and, except in most magnets, the Born charges. Where it can't take the ground state's functional, another stands in. Harmonic vibrations give the ions' part. Against measurements, r²SCAN's electronic permittivity was typically 5% off (HSE06's 2%), at worst 31% high or 66% low, and the top frequency 3%. Across 120 crystals, r²SCAN's static permittivity was typically 4% off below 20, and 21% above. Our DFT code gives the electrons' response and force constants. A repeat uses VASP. Our own scripts take slopes where runs give only forces or Berry phases, impose symmetry and sum rules, find the modes, and apply Gonze and Lee's formulas."}, "caution": "Some of these results are doubtful; see the notes after them.", "values": {"electronic_permittivity": 4.35, "static_permittivity": 9.2, "refractive_index": 2.087, "birefringence": 0, "lowest_optical_vibration_at_Γ_in_cm⁻¹": 186, "highest_vibration_at_Γ_without_the_longitudinal_shift_in_cm⁻¹": 699, "highest_vibration_at_Γ_with_the_longitudinal_shift_in_cm⁻¹": 721}, "structure": {"origin_choice": 2, "cell": {"a": 8.321}, "sites": [["Zn", "8a", 0.125, 0.125, 0.125], ["Cr", "16d", 0.5, 0.5, 0.5], ["O", "32e", 0.2618, 0.2618, 0.2618]], "relaxed_in": "HSE06", "starting_structure": "a measured one from the Crystallography Open Database"}, "notes_on_the_results": {"notes": ["Our DFT code calculated the response to a field and the vibrations at Γ by perturbation theory in HSE06, for the relaxed crystal, in its magnetic order and averaged over that order's domains. The force constants come from a coarser k-mesh than usual, on which soft polar vibrations come out too soft.", "Electronic permittivity ε∞, with the ions held: 4.35. Well below the gap and above the vibrations, the mean gives a refractive index of 2.087.", "Born charges in e, as means over directions: Zn +2.33, Cr +2.98 (principal values +2.39, +2.39 and +4.16), O −2.07.", "Static permittivity, with the ions free and the cell held: 9.21. Of the 4.86 that the ions add to the mean, 3.04 comes from the vibration at 489 cm⁻¹ (kinetic energy 68% O and 32% Cr), 0.77 from that at 188 cm⁻¹ (58% Zn, 29% Cr and 13% O) and 0.62 from that at 610 cm⁻¹ (76% O and 23% Cr). The polar vibrations' mean frequency, weighted by what each adds and taken over inverse squares, is 352 cm⁻¹.", "Optical vibrations at Γ, without the longitudinal shift, in cm⁻¹: 186 (×3), 188* (×3), 214 (×3), 315 (×2), 370* (×3), 438 (×3), 459 (×2), 464 (×3), 468, 489* (×3), 499 (×2), 511 (×3), 610* (×3), 615 (×3), 659, 699. Those marked * are infrared-active. The lowest one's kinetic energy is 96% Zn, and the highest one's 100% O. With the field that a long polar wave brings, the highest frequency in any direction is 721 cm⁻¹, and that vibration's kinetic energy is 71% O and 26% Cr."]}, "run_times": {"this_calculation": ["Our DFT code, HSE06 DFPT Γ-point phonons with their ground state (28 atoms, 18 k-points, spin-polarised): 40 min on 32 vCPUs (AMD EPYC).", "Our DFT code, HSE06 single point (28 atoms, 3×3×3 k-mesh, spin-polarised): 1.9 min on 16 vCPUs (Intel Xeon).", "Our DFT code, HSE06 DFPT permittivity and Born charges with their ground state (28 atoms, 3×3×3 k-mesh, spin-polarised): 13 min on 32 vCPUs (AMD EPYC).", "Together these used 29 vCPU-hours."]}}